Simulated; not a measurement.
{"formula": "CaMg4Au", "space_group": "Pmma", "property": "orbital make-up of the electronic states", "method": {"name": "r²SCAN, with Löwdin's projections of the states", "program": "our DFT code", "known_error": "In our tests on 61 crystals, our DFT code and VASP agreed within 0.05 eV on a centre and 1 point on a share nine times in ten, but another choice of orbitals often changes a share by 10 to 60% of itself, and typically moves a centre by 0.1 eV, or by 0.3 for an early metal's d and 0.7 for a metal's p."}, "notes": ["Our DFT code projects the states on free atoms' orbitals, made orthogonal by Löwdin's method, and our own script averages over energy, so counts and shares are approximate.", "A shell's centre is the mean energy of the middle 80% of its filled states, over all its element's atoms, and its marks are the means around their 10% and 90% points. Its count includes its share of the bonds, so a formally empty shell has one too.", "Energies are from the Fermi level, and states are counted down to −12 eV. A shell may have gaps between its marks, so its centre is a mean and needn't be a level. Weight in a distant band can pull a mark far out, and the centre too.", "Densities of states are of both spins, and are converged to about 5%, except beside narrow peaks and in dips. Those at the Fermi level are averaged over about 0.1 eV, so beside a steep edge they take in its tail.", "The empty d shell of Ca is projected on for the shares, and not for the counts.", "The d shell of Ca is wide enough to take in part of the neighbours' states, so its weight at the Fermi level can be too high.", "These states are calculated without spin–orbit coupling, which would split Au 5d."], "caution": "Some of these results are doubtful; see the notes after them.", "values": {"filled_shells": {"Au 5d": {"electrons_per_atom": 9.8, "centre_eV": -5.3, "lower_mark_eV": -5.6, "upper_mark_eV": -4.9}}, "states_at_the_fermi_level_per_eV_per_atom": 0.4, "mean_states_per_eV_per_atom_in_ranges_from_the_fermi_level": {"−1.5 to 0 eV": 0.43, "−0.3 to 0 eV": 0.44, "0 to 0.3 eV": 0.42, "0 to 1.5 eV": 0.4}, "shares_at_the_fermi_level_percent": {"Ca 3d": 24, "Au 5d": 1, "the rest": 74}, "states_at_the_fermi_level_per_eV_per_atom_of_its_element": {"Ca 3d": 0.59, "Au 5d": 0.035}}, "structure": {"cell": {"a": 8.827, "b": 4.288, "c": 7.635}, "sites": [["Ca", "2e", 0.25, 0, 0.4021], ["Mg", "2a", 0, 0, 0], ["Mg", "2f", 0.25, 0.5, 0.0477], ["Mg", "4j", 0.0636, 0.5, 0.6984], ["Au", "2e", 0.25, 0, 0.7986]], "relaxed_in": "r²SCAN", "starting_structure": "a calculated one from the Alexandria database"}, "ground_state": {"method": "r²SCAN", "program": "our DFT code", "energy_above_hull_meV_per_atom": 14, "magnetic_order": "none"}, "notes_on_the_results": {"notes": ["Within 1.5 eV of the Fermi level the density of states, per eV and atom and averaged over about 0.1 eV, is highest (0.51) at −0.60 eV. Within 1.5 eV of the Fermi level it is lowest (0.33) at +1.00 eV.", "The rest of the states lies in shells that aren't named, such as most elements' outer s, or in no orbital, as between the atoms. At the Fermi level it is so large that the named shells are a poor description. Most metals' empty p shells aren't projected on, so their neighbours' counts and shares take in part of that weight."]}, "run_times": {"this_property": ["Our DFT code, r²SCAN single point with density of states, 2 runs (12 atoms, 160 k-points, 1,080-point k-mesh for the density of states): 31 s each on 16 vCPUs (AMD EPYC).", "Of these, the runs added for the analysis of the shells (methods run: r²SCAN) used 8.3 vCPU-minutes.", "Of these, the runs added for the analysis of the Fermi level (methods run: r²SCAN) used 8.3 vCPU-minutes.", "A calculation may also rest on runs that weren't added for it."]}}